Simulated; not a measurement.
{"formula": "In2Ga8Al", "space_group": "P4/mmm", "property": "orbital make-up of the electronic states", "method": {"name": "r²SCAN, with Löwdin's projections of the states", "program": "our DFT code", "known_error": "In our tests on 61 crystals, our DFT code and VASP agreed within 0.05 eV on a centre and 1 point on a share nine times in ten, but another choice of orbitals often changes a share by 10 to 60% of itself, and typically moves a centre by 0.1 eV, or by 0.3 for an early metal's d and 0.7 for a metal's p."}, "notes": ["Our DFT code projects the states on free atoms' orbitals, made orthogonal by Löwdin's method, and our own script averages over energy, so counts and shares are approximate.", "A shell's centre is the mean energy of the middle 80% of its filled states, over all its element's atoms, and its marks are the means around their 10% and 90% points. Its count includes its share of the bonds, so a formally empty shell has one too.", "Energies are from the Fermi level, and states are counted down to −17 eV. A shell may have gaps between its marks, so its centre is a mean and needn't be a level. Weight in a distant band can pull a mark far out, and the centre too.", "Densities of states are of both spins, and are converged to about 5%, except beside narrow peaks and in dips. Those at the Fermi level are averaged over about 0.1 eV, so beside a steep edge they take in its tail.", "The rest of the states lies in shells that aren't named, such as most elements' outer s, or in no orbital, as between the atoms.", "These states are calculated without spin–orbit coupling, which would split In 5p."], "caution": "The crystal's structure or ground state is in some doubt; see the notes after the results.", "structure": {"cell": {"a": 3.899, "c": 14.67}, "sites": [["In", "2g", 0, 0, 0.3384], ["Ga", "2e", 0, 0.5, 0.5], ["Ga", "2h", 0.5, 0.5, 0.2574], ["Ga", "4i", 0, 0.5, 0.1254], ["Al", "1a", 0, 0, 0]], "relaxed_in": "r²SCAN", "starting_structure": "a calculated one from the Alexandria database"}, "values": {"filled_shells": {"In 5s": {"electrons_per_atom": 1.2, "centre_eV": -4.49, "lower_mark_eV": -8.6, "upper_mark_eV": -1.0}, "In 5p": {"electrons_per_atom": 1.6, "centre_eV": -3.82, "lower_mark_eV": -8.9, "upper_mark_eV": -0.6}, "Ga 4s": {"electrons_per_atom": 1.2, "centre_eV": -5.67, "lower_mark_eV": -9.9, "upper_mark_eV": -1.4}, "Ga 4p": {"electrons_per_atom": 1.9, "centre_eV": -3.85, "lower_mark_eV": -8.8, "upper_mark_eV": -0.6}, "Al 3p": {"electrons_per_atom": 2.0, "centre_eV": -4.29, "lower_mark_eV": -9.3, "upper_mark_eV": -0.8}}, "states_at_the_fermi_level_per_eV_per_atom": 0.4, "mean_states_per_eV_per_atom_in_ranges_from_the_fermi_level": {"−1.5 to 0 eV": 0.39, "−0.3 to 0 eV": 0.41, "0 to 0.3 eV": 0.38, "0 to 1.5 eV": 0.39}, "shares_at_the_fermi_level_percent": {"Ga 4p": 57, "Ga 4s": 14, "In 5p": 14, "In 5s": 6, "Al 3p": 5, "the rest": 3}, "states_at_the_fermi_level_per_eV_per_atom_of_its_element": {"In 5s": 0.13, "In 5p": 0.3, "Ga 4s": 0.079, "Ga 4p": 0.31, "Al 3p": 0.22}}, "ground_state": {"method": "r²SCAN", "program": "our DFT code", "energy_above_hull_meV_per_atom": 106, "magnetic_order": "none"}, "notes_on_the_results": {"notes": ["Within 1.5 eV of the Fermi level the density of states, per eV and atom and averaged over about 0.1 eV, is highest (0.42) at −0.10 eV. Within 1.5 eV of the Fermi level it is lowest (0.37) at −0.55 eV.", "The remaining notes are on the crystal's structure and ground state.", "The crystal's relaxation moved far from the starting structure."]}, "run_times": {"this_property": ["Our DFT code, r²SCAN single point with density of states (11 atoms, 243 k-points, 1,445-point k-mesh for the density of states): 27 s on 16 vCPUs (Intel Xeon)."]}}